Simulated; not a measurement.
{"formula": "PdGaSb", "space_group": "P4_2/mmc", "property": "orbital make-up of the electronic states", "method": {"name": "r²SCAN, with Löwdin's projections of the states", "program": "our DFT code", "known_error": "In our tests on 61 crystals, our DFT code and VASP agreed within 0.05 eV on a centre and 1 point on a share nine times in ten, but another choice of orbitals often changes a share by 10 to 60% of itself, and typically moves a centre by 0.1 eV, or by 0.3 for an early metal's d and 0.7 for a metal's p."}, "notes": ["Our DFT code projects the states on free atoms' orbitals, made orthogonal by Löwdin's method, and our own script averages over energy, so counts and shares are approximate.", "A shell's centre is the mean energy of the middle 80% of its filled states, over all its element's atoms, and its marks are the means around their 10% and 90% points. Its count includes its share of the bonds, so a formally empty shell has one too.", "Energies are from the Fermi level, and states are counted down to −12 eV, or −17 for Ga 4s, Ga 4p, Sb 5s and Sb 5p. A shell may have gaps between its marks, so its centre is a mean and needn't be a level. Weight in a distant band can pull a mark far out, and the centre too.", "Densities of states are of both spins, and are converged to about 5%, except beside narrow peaks and in dips. Those at the Fermi level are averaged over about 0.1 eV, so beside a steep edge they take in its tail.", "The rest of the states lies in shells that aren't named, such as most elements' outer s, or in no orbital, as between the atoms. Most metals' empty p shells aren't projected on, so their neighbours' counts and shares take in part of that weight.", "These states are calculated without spin–orbit coupling, which would split Sb 5p."], "values": {"filled_shells": {"Pd 4d": {"electrons_per_atom": 9.3, "centre_eV": -3.94, "lower_mark_eV": -5.7, "upper_mark_eV": -2.4}, "Ga 4s": {"electrons_per_atom": 1.3, "centre_eV": -6.1, "lower_mark_eV": -8.9, "upper_mark_eV": -1.3}, "Ga 4p": {"electrons_per_atom": 1.9, "centre_eV": -3.84, "lower_mark_eV": null, "upper_mark_eV": -0.7}, "Sb 5s": {"electrons_per_atom": 1.6, "centre_eV": -9.61, "lower_mark_eV": -11.8, "upper_mark_eV": -2.3}, "Sb 5p": {"electrons_per_atom": 3.1, "centre_eV": -4.0, "lower_mark_eV": -7.3, "upper_mark_eV": -1.0}}, "states_at_the_fermi_level_per_eV_per_atom": 0.37, "mean_states_per_eV_per_atom_in_ranges_from_the_fermi_level": {"−1.5 to 0 eV": 0.34, "−0.3 to 0 eV": 0.34, "0 to 0.3 eV": 0.37, "0 to 1.5 eV": 0.41}, "shares_at_the_fermi_level_percent": {"Sb 5p": 30, "Ga 4p": 25, "Pd 4d": 20, "Ga 4s": 13, "Sb 5s": 8, "the rest": 5}, "states_at_the_fermi_level_per_eV_per_atom_of_its_element": {"Pd 4d": 0.22, "Ga 4s": 0.14, "Ga 4p": 0.28, "Sb 5s": 0.085, "Sb 5p": 0.32}}, "structure": {"cell": {"a": 4.383, "c": 6.464}, "sites": [["Pd", "2c", 0, 0.5, 0], ["Ga", "2e", 0, 0, 0.25], ["Sb", "2f", 0.5, 0.5, 0.25]], "relaxed_in": "r²SCAN", "starting_structure": "a calculated one from the Alexandria database"}, "ground_state": {"method": "r²SCAN", "program": "our DFT code", "energy_above_hull_meV_per_atom": 144, "magnetic_order": "none"}, "notes_on_the_results": {"notes": ["Part of Ga 4p lies far down, among the s bands, which pull its lower mark down to −9.6 eV, so that isn't given as a value.", "Within 1.5 eV of the Fermi level the density of states, per eV and atom and averaged over about 0.1 eV, is highest (0.52) at +1.15 eV. Within 1.5 eV of the Fermi level it is lowest (0.32) at −1.05 eV."]}, "run_times": {"this_property": ["Our DFT code, r²SCAN single point with density of states (6 atoms, 384 k-points, 2,250-point k-mesh for the density of states): 55 s on 4 vCPUs (Intel Xeon)."]}}